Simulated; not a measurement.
{"series": "A molecule breaks one of a surface atom's bonds (the proton's relay: none; the surface: α-cristobalite SiO₂(101) with 4.9 single silanols per nm²; the site: 1; the bond: to *NH (a back bond); the atom's end groups: F₂(CH₃); the atom's bonds to the solid: 1; the added atom: Si through NH)", "what_changes": "the etchant", "about": "These values are gathered from the members' own records, and the series may have further members that aren't given here. A pair of members is compared in the methods that have both. The methods disagree on it if two put it in opposite orders, each by more than any stated margin, and it's otherwise too close to tell if one is within that margin. Signs are counted likewise. A percentage is null where the mean size is within the margin. Agreement between methods doesn't show that they're right.", "quantities": [{"quantity": "the barrier from the lowest earlier minimum on the surface to the saddle, in eV", "methods_and_checks": ["Plane-wave PAW DFT on slabs in VASP 6.6.1, with no zero-point terms. A learned potential proposed the structures, r²SCAN+rVV10 converged them, and any other method is a single point on those. Where 17 saddles from the same search were set against experiments, mostly for small molecules on silicon and metals, r²SCAN+rVV10's energy from the gas was off by 0.38 eV on average (70% of their mean size), and too low in 16. Against seven measured activation energies of eliminations from silanes, halodisilanes and germanes in the gas, r²SCAN+rVV10 with zero-point terms was off by 0.18 eV on average (8%), and missed our mark on the changes between like reactions (0.28 eV off, or about 100% of their mean size). On those molecules ωB97M-V (7%) and CCSD(T) (5%) met our marks. The highest step of one atom's removal didn't predict the measured activation energies of eight whole etches of Si and SiO₂, and missed our mark. Three of those, all by halogens or their atoms, had a stage for which no path to a stable product was found, and the other five were off by 0.8 eV on average (about 80%). These checks, and any counts of repeated searches, are from calculations in our DFT code, another code. The quickest 26 of 28 steps that were searched afresh in both codes had the same sort of outcome, though in one a search found only a part of the path. Their r²SCAN+rVV10 barriers and other energies differed by a mean 0.018 eV (under 2%), and by at most 0.05 eV but for two reaction energies (0.13 and 0.28 eV), whose searches probably found different products. The other 2 weren't compared. RPBE has no dispersion term, so can put a state that dispersion binds, as it does a large adsorbed molecule, far too high. The methods' agreement is therefore also counted without it. A value “on a cluster” is a hybrid's on the slab, corrected to the named method on a cluster that is cut from it, and so isn't independent of that hybrid's."], "members": [{"member": "HCl", "note": "Only a later part of the step has a saddle."}, {"member": "HF", "r²SCAN+rVV10": 0.76, "HSE06-D3(BJ)": 0.84, "rev-vdW-DF2": 0.71, "RPBE": 0.79}, {"member": "H₂O", "note": "Its own record lists a doubt.", "r²SCAN+rVV10": 1.27, "CCSD(T) on a cluster": 1.46, "HSE06-D3(BJ)": 1.31, "rev-vdW-DF2": 1.19, "RPBE": 1.22, "ωB97M-V on a cluster": 1.37}], "agreement": {"margin": 0.03, "all methods but RPBE and CCSD(T) on a cluster and ωB97M-V on a cluster": {"on_each_member's_sign": {"agree": 2, "disagree": 0}, "on_each_pair's_order": {"agree": 1, "disagree": 0}}, "all methods": {"on_each_member's_sign": {"agree": 2, "disagree": 0}, "on_each_pair's_order": {"agree": 1, "disagree": 0}}, "HSE06-D3(BJ) against r²SCAN+rVV10": {"on_each_member's_sign": {"agree": 2, "disagree": 0}, "on_each_pair's_order": {"agree": 1, "disagree": 0}, "mean_difference": 0.06, "mean_absolute_difference_as_percent_of_the_mean_size": 5.9, "mean_absolute_difference_in_changes_between_members_as_percent_of_their_mean_size": 7.8}, "rev-vdW-DF2 against r²SCAN+rVV10": {"on_each_member's_sign": {"agree": 2, "disagree": 0}, "on_each_pair's_order": {"agree": 1, "disagree": 0}, "mean_difference": -0.065, "mean_absolute_difference_as_percent_of_the_mean_size": 6.4, "mean_absolute_difference_in_changes_between_members_as_percent_of_their_mean_size": 5.9}, "RPBE against r²SCAN+rVV10": {"on_each_member's_sign": {"agree": 2, "disagree": 0}, "on_each_pair's_order": {"agree": 1, "disagree": 0}, "mean_difference": -0.01, "mean_absolute_difference_as_percent_of_the_mean_size": 3.9, "mean_absolute_difference_in_changes_between_members_as_percent_of_their_mean_size": 15.7}}}, {"quantity": "the largest rise on the whole way from the reactants to the products, any desorption included, in eV", "methods_and_checks": ["Plane-wave PAW DFT on slabs in VASP 6.6.1, with no zero-point terms. A learned potential proposed the structures, r²SCAN+rVV10 converged them, and any other method is a single point on those. Where 17 saddles from the same search were set against experiments, mostly for small molecules on silicon and metals, r²SCAN+rVV10's energy from the gas was off by 0.38 eV on average (70% of their mean size), and too low in 16. Against seven measured activation energies of eliminations from silanes, halodisilanes and germanes in the gas, r²SCAN+rVV10 with zero-point terms was off by 0.18 eV on average (8%), and missed our mark on the changes between like reactions (0.28 eV off, or about 100% of their mean size). On those molecules ωB97M-V (7%) and CCSD(T) (5%) met our marks. The highest step of one atom's removal didn't predict the measured activation energies of eight whole etches of Si and SiO₂, and missed our mark. Three of those, all by halogens or their atoms, had a stage for which no path to a stable product was found, and the other five were off by 0.8 eV on average (about 80%). These checks, and any counts of repeated searches, are from calculations in our DFT code, another code. The quickest 26 of 28 steps that were searched afresh in both codes had the same sort of outcome, though in one a search found only a part of the path. Their r²SCAN+rVV10 barriers and other energies differed by a mean 0.018 eV (under 2%), and by at most 0.05 eV but for two reaction energies (0.13 and 0.28 eV), whose searches probably found different products. The other 2 weren't compared. RPBE has no dispersion term, so can put a state that dispersion binds, as it does a large adsorbed molecule, far too high. The methods' agreement is therefore also counted without it. A value “on a cluster” is a hybrid's on the slab, corrected to the named method on a cluster that is cut from it, and so isn't independent of that hybrid's."], "members": [{"member": "HCl", "note": "Only a later part of the step has a saddle."}, {"member": "HF", "r²SCAN+rVV10": 0.76, "HSE06-D3(BJ)": 0.84, "rev-vdW-DF2": 0.71, "RPBE": 0.79}, {"member": "H₂O", "note": "Its own record lists a doubt.", "r²SCAN+rVV10": 1.27, "CCSD(T) on a cluster": 1.46, "HSE06-D3(BJ)": 1.31, "rev-vdW-DF2": 1.19, "RPBE": 1.22, "ωB97M-V on a cluster": 1.37}], "agreement": {"margin": 0.03, "all methods but RPBE and CCSD(T) on a cluster and ωB97M-V on a cluster": {"on_each_member's_sign": {"agree": 2, "disagree": 0}, "on_each_pair's_order": {"agree": 1, "disagree": 0}}, "all methods": {"on_each_member's_sign": {"agree": 2, "disagree": 0}, "on_each_pair's_order": {"agree": 1, "disagree": 0}}, "HSE06-D3(BJ) against r²SCAN+rVV10": {"on_each_member's_sign": {"agree": 2, "disagree": 0}, "on_each_pair's_order": {"agree": 1, "disagree": 0}, "mean_difference": 0.06, "mean_absolute_difference_as_percent_of_the_mean_size": 5.9, "mean_absolute_difference_in_changes_between_members_as_percent_of_their_mean_size": 7.8}, "rev-vdW-DF2 against r²SCAN+rVV10": {"on_each_member's_sign": {"agree": 2, "disagree": 0}, "on_each_pair's_order": {"agree": 1, "disagree": 0}, "mean_difference": -0.065, "mean_absolute_difference_as_percent_of_the_mean_size": 6.4, "mean_absolute_difference_in_changes_between_members_as_percent_of_their_mean_size": 5.9}, "RPBE against r²SCAN+rVV10": {"on_each_member's_sign": {"agree": 2, "disagree": 0}, "on_each_pair's_order": {"agree": 1, "disagree": 0}, "mean_difference": -0.01, "mean_absolute_difference_as_percent_of_the_mean_size": 3.9, "mean_absolute_difference_in_changes_between_members_as_percent_of_their_mean_size": 15.7}}}, {"quantity": "the saddle's energy from the gas, in eV", "methods_and_checks": ["Plane-wave PAW DFT on slabs in VASP 6.6.1, with no zero-point terms. A learned potential proposed the structures, r²SCAN+rVV10 converged them, and any other method is a single point on those. Where 17 saddles from the same search were set against experiments, mostly for small molecules on silicon and metals, r²SCAN+rVV10's energy from the gas was off by 0.38 eV on average (70% of their mean size), and too low in 16. Against seven measured activation energies of eliminations from silanes, halodisilanes and germanes in the gas, r²SCAN+rVV10 with zero-point terms was off by 0.18 eV on average (8%), and missed our mark on the changes between like reactions (0.28 eV off, or about 100% of their mean size). On those molecules ωB97M-V (7%) and CCSD(T) (5%) met our marks. The highest step of one atom's removal didn't predict the measured activation energies of eight whole etches of Si and SiO₂, and missed our mark. Three of those, all by halogens or their atoms, had a stage for which no path to a stable product was found, and the other five were off by 0.8 eV on average (about 80%). These checks, and any counts of repeated searches, are from calculations in our DFT code, another code. The quickest 26 of 28 steps that were searched afresh in both codes had the same sort of outcome, though in one a search found only a part of the path. Their r²SCAN+rVV10 barriers and other energies differed by a mean 0.018 eV (under 2%), and by at most 0.05 eV but for two reaction energies (0.13 and 0.28 eV), whose searches probably found different products. The other 2 weren't compared. RPBE has no dispersion term, so can put a state that dispersion binds, as it does a large adsorbed molecule, far too high. The methods' agreement is therefore also counted without it. A value “on a cluster” is a hybrid's on the slab, corrected to the named method on a cluster that is cut from it, and so isn't independent of that hybrid's."], "members": [{"member": "HCl", "note": "Only a later part of the step has a saddle."}, {"member": "HF", "r²SCAN+rVV10": -0.03, "CCSD(T) on a cluster": 0.17, "HSE06-D3(BJ)": 0.07, "rev-vdW-DF2": -0.03, "RPBE": 0.39, "ωB97M-V on a cluster": 0.05}, {"member": "H₂O", "note": "Its own record lists a doubt.", "r²SCAN+rVV10": 0.52, "CCSD(T) on a cluster": 0.77, "HSE06-D3(BJ)": 0.6, "rev-vdW-DF2": 0.51, "RPBE": 1.03, "ωB97M-V on a cluster": 0.66}], "agreement": {"margin": 0.03, "all methods but CCSD(T) on a cluster and RPBE and ωB97M-V on a cluster": {"on_each_member's_sign": {"agree": 1, "disagree": 0, "too_close_to_tell": 1}, "on_each_pair's_order": {"agree": 1, "disagree": 0}}, "all methods": {"on_each_member's_sign": {"agree": 1, "disagree": 0, "too_close_to_tell": 1}, "on_each_pair's_order": {"agree": 1, "disagree": 0}}, "HSE06-D3(BJ) against r²SCAN+rVV10": {"on_each_member's_sign": {"agree": 1, "disagree": 0, "too_close_to_tell": 1}, "on_each_pair's_order": {"agree": 1, "disagree": 0}, "mean_difference": 0.09, "mean_absolute_difference_as_percent_of_the_mean_size": 32.7, "mean_absolute_difference_in_changes_between_members_as_percent_of_their_mean_size": 3.6}, "rev-vdW-DF2 against r²SCAN+rVV10": {"on_each_member's_sign": {"agree": 1, "disagree": 0, "too_close_to_tell": 1}, "on_each_pair's_order": {"agree": 1, "disagree": 0}, "mean_difference": -0.005, "mean_absolute_difference_as_percent_of_the_mean_size": 1.8, "mean_absolute_difference_in_changes_between_members_as_percent_of_their_mean_size": 1.8}, "CCSD(T) on a cluster against r²SCAN+rVV10": {"on_each_member's_sign": {"agree": 1, "disagree": 0, "too_close_to_tell": 1}, "on_each_pair's_order": {"agree": 1, "disagree": 0}, "mean_difference": 0.225, "mean_absolute_difference_as_percent_of_the_mean_size": 81.8, "mean_absolute_difference_in_changes_between_members_as_percent_of_their_mean_size": 9.1}, "RPBE against r²SCAN+rVV10": {"on_each_member's_sign": {"agree": 1, "disagree": 0, "too_close_to_tell": 1}, "on_each_pair's_order": {"agree": 1, "disagree": 0}, "mean_difference": 0.465, "mean_absolute_difference_as_percent_of_the_mean_size": 169.1, "mean_absolute_difference_in_changes_between_members_as_percent_of_their_mean_size": 16.4}, "ωB97M-V on a cluster against r²SCAN+rVV10": {"on_each_member's_sign": {"agree": 1, "disagree": 0, "too_close_to_tell": 1}, "on_each_pair's_order": {"agree": 1, "disagree": 0}, "mean_difference": 0.11, "mean_absolute_difference_as_percent_of_the_mean_size": 40.0, "mean_absolute_difference_in_changes_between_members_as_percent_of_their_mean_size": 10.9}}}, {"quantity": "the adsorption energy, in eV", "methods_and_checks": ["Plane-wave PAW DFT on slabs in VASP 6.6.1, with no zero-point terms. A learned potential proposed the structures, r²SCAN+rVV10 converged them, and any other method is a single point on those. Where 17 saddles from the same search were set against experiments, mostly for small molecules on silicon and metals, r²SCAN+rVV10's energy from the gas was off by 0.38 eV on average (70% of their mean size), and too low in 16. Against seven measured activation energies of eliminations from silanes, halodisilanes and germanes in the gas, r²SCAN+rVV10 with zero-point terms was off by 0.18 eV on average (8%), and missed our mark on the changes between like reactions (0.28 eV off, or about 100% of their mean size). On those molecules ωB97M-V (7%) and CCSD(T) (5%) met our marks. The highest step of one atom's removal didn't predict the measured activation energies of eight whole etches of Si and SiO₂, and missed our mark. Three of those, all by halogens or their atoms, had a stage for which no path to a stable product was found, and the other five were off by 0.8 eV on average (about 80%). These checks, and any counts of repeated searches, are from calculations in our DFT code, another code. The quickest 26 of 28 steps that were searched afresh in both codes had the same sort of outcome, though in one a search found only a part of the path. Their r²SCAN+rVV10 barriers and other energies differed by a mean 0.018 eV (under 2%), and by at most 0.05 eV but for two reaction energies (0.13 and 0.28 eV), whose searches probably found different products. The other 2 weren't compared. RPBE has no dispersion term, so can put a state that dispersion binds, as it does a large adsorbed molecule, far too high. The methods' agreement is therefore also counted without it. A value “on a cluster” is a hybrid's on the slab, corrected to the named method on a cluster that is cut from it, and so isn't independent of that hybrid's."], "members": [{"member": "HCl", "note": "Its own record lists a doubt. Its path starts with one bond already parted, for which no saddle was located.", "r²SCAN+rVV10": -0.49, "CCSD(T) on a cluster": -0.52, "HSE06-D3(BJ)": -0.54, "rev-vdW-DF2": -0.48, "RPBE": -0.1, "ωB97M-V on a cluster": -0.53}, {"member": "HF", "r²SCAN+rVV10": -0.79, "HSE06-D3(BJ)": -0.77, "rev-vdW-DF2": -0.74, "RPBE": -0.4}, {"member": "H₂O", "note": "Its own record lists a doubt.", "r²SCAN+rVV10": -0.75, "CCSD(T) on a cluster": -0.69, "HSE06-D3(BJ)": -0.71, "rev-vdW-DF2": -0.68, "RPBE": -0.19, "ωB97M-V on a cluster": -0.71}], "agreement": {"margin": 0.03, "all methods but CCSD(T) on a cluster and RPBE and ωB97M-V on a cluster": {"on_each_member's_sign": {"agree": 3, "disagree": 0}, "on_each_pair's_order": {"agree": 3, "disagree": 0}}, "all methods": {"on_each_member's_sign": {"agree": 3, "disagree": 0}, "on_each_pair's_order": {"agree": 3, "disagree": 0}}, "HSE06-D3(BJ) against r²SCAN+rVV10": {"on_each_member's_sign": {"agree": 3, "disagree": 0}, "on_each_pair's_order": {"agree": 3, "disagree": 0}, "mean_difference": 0.00333, "mean_absolute_difference_as_percent_of_the_mean_size": 5.4, "mean_absolute_difference_in_changes_between_members_as_percent_of_their_mean_size": 30.0}, "rev-vdW-DF2 against r²SCAN+rVV10": {"on_each_member's_sign": {"agree": 3, "disagree": 0}, "on_each_pair's_order": {"agree": 3, "disagree": 0}, "mean_difference": 0.0433, "mean_absolute_difference_as_percent_of_the_mean_size": 6.4, "mean_absolute_difference_in_changes_between_members_as_percent_of_their_mean_size": 20.0}, "RPBE against r²SCAN+rVV10": {"on_each_member's_sign": {"agree": 3, "disagree": 0}, "on_each_pair's_order": {"agree": 3, "disagree": 0}, "mean_difference": 0.447, "mean_absolute_difference_as_percent_of_the_mean_size": 66.0, "mean_absolute_difference_in_changes_between_members_as_percent_of_their_mean_size": 56.7}, "CCSD(T) on a cluster against r²SCAN+rVV10": {"on_each_member's_sign": {"agree": 2, "disagree": 0}, "on_each_pair's_order": {"agree": 1, "disagree": 0}, "mean_difference": 0.015, "mean_absolute_difference_as_percent_of_the_mean_size": 7.3, "mean_absolute_difference_in_changes_between_members_as_percent_of_their_mean_size": 34.6}, "ωB97M-V on a cluster against r²SCAN+rVV10": {"on_each_member's_sign": {"agree": 2, "disagree": 0}, "on_each_pair's_order": {"agree": 1, "disagree": 0}, "mean_difference": 0.0, "mean_absolute_difference_as_percent_of_the_mean_size": 6.5, "mean_absolute_difference_in_changes_between_members_as_percent_of_their_mean_size": 30.8}}}, {"quantity": "the reaction energy, in eV", "methods_and_checks": ["Plane-wave PAW DFT on slabs in VASP 6.6.1, with no zero-point terms. A learned potential proposed the structures, r²SCAN+rVV10 converged them, and any other method is a single point on those. Where 17 saddles from the same search were set against experiments, mostly for small molecules on silicon and metals, r²SCAN+rVV10's energy from the gas was off by 0.38 eV on average (70% of their mean size), and too low in 16. Against seven measured activation energies of eliminations from silanes, halodisilanes and germanes in the gas, r²SCAN+rVV10 with zero-point terms was off by 0.18 eV on average (8%), and missed our mark on the changes between like reactions (0.28 eV off, or about 100% of their mean size). On those molecules ωB97M-V (7%) and CCSD(T) (5%) met our marks. The highest step of one atom's removal didn't predict the measured activation energies of eight whole etches of Si and SiO₂, and missed our mark. Three of those, all by halogens or their atoms, had a stage for which no path to a stable product was found, and the other five were off by 0.8 eV on average (about 80%). These checks, and any counts of repeated searches, are from calculations in our DFT code, another code. The quickest 26 of 28 steps that were searched afresh in both codes had the same sort of outcome, though in one a search found only a part of the path. Their r²SCAN+rVV10 barriers and other energies differed by a mean 0.018 eV (under 2%), and by at most 0.05 eV but for two reaction energies (0.13 and 0.28 eV), whose searches probably found different products. The other 2 weren't compared. RPBE has no dispersion term, so can put a state that dispersion binds, as it does a large adsorbed molecule, far too high. The methods' agreement is therefore also counted without it. A value “on a cluster” is a hybrid's on the slab, corrected to the named method on a cluster that is cut from it, and so isn't independent of that hybrid's."], "members": [{"member": "HCl", "note": "Its own record lists a doubt. It's to the lowest product found. The path's own is +0.03 eV in r²SCAN+rVV10.", "r²SCAN+rVV10": -0.08, "HSE06-D3(BJ)": -0.05, "rev-vdW-DF2": -0.14, "RPBE": -0.39}, {"member": "HF", "note": "It's to the lowest product found. The path's own is -0.53 eV in r²SCAN+rVV10.", "r²SCAN+rVV10": -0.64, "HSE06-D3(BJ)": -0.54, "rev-vdW-DF2": -0.64, "RPBE": -0.89}, {"member": "H₂O", "note": "Its own record lists a doubt.", "r²SCAN+rVV10": -0.22, "CCSD(T) on a cluster": -0.18, "HSE06-D3(BJ)": -0.16, "rev-vdW-DF2": -0.25, "RPBE": -0.47, "ωB97M-V on a cluster": -0.18}], "agreement": {"margin": 0.03, "all methods but RPBE and CCSD(T) on a cluster and ωB97M-V on a cluster": {"on_each_member's_sign": {"agree": 3, "disagree": 0}, "on_each_pair's_order": {"agree": 3, "disagree": 0}}, "all methods": {"on_each_member's_sign": {"agree": 3, "disagree": 0}, "on_each_pair's_order": {"agree": 3, "disagree": 0}}, "HSE06-D3(BJ) against r²SCAN+rVV10": {"on_each_member's_sign": {"agree": 3, "disagree": 0}, "on_each_pair's_order": {"agree": 3, "disagree": 0}, "mean_difference": 0.0633, "mean_absolute_difference_as_percent_of_the_mean_size": 20.2, "mean_absolute_difference_in_changes_between_members_as_percent_of_their_mean_size": 12.5}, "rev-vdW-DF2 against r²SCAN+rVV10": {"on_each_member's_sign": {"agree": 3, "disagree": 0}, "on_each_pair's_order": {"agree": 3, "disagree": 0}, "mean_difference": -0.03, "mean_absolute_difference_as_percent_of_the_mean_size": 9.6, "mean_absolute_difference_in_changes_between_members_as_percent_of_their_mean_size": 10.7}, "RPBE against r²SCAN+rVV10": {"on_each_member's_sign": {"agree": 3, "disagree": 0}, "on_each_pair's_order": {"agree": 3, "disagree": 0}, "mean_difference": -0.27, "mean_absolute_difference_as_percent_of_the_mean_size": 86.2, "mean_absolute_difference_in_changes_between_members_as_percent_of_their_mean_size": 10.7}}}]}